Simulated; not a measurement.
{"material": "perovskite SrZrO₃ with 1 In for Zr and 1 interstitial H in 8 formula units, in the lowest arrangement found, stress-free", "wanted": "its permittivity, soft modes and gap, as a capacitor's dielectric", "series": ["perovskite SrMO₃ with 1 In for M and 1 interstitial H in 8 formula units, in the lowest arrangement found, stress-free: M changes", "perovskite SrZrO₃ with 1 M for Zr and 1 interstitial H in 8 formula units, in the lowest arrangement found, stress-free: M changes", "perovskite AZrO₃ with 1 In for Zr and 1 interstitial H in 8 formula units, in the lowest arrangement found, stress-free: A changes", "perovskite SrZrO₃ with 1 In for Zr in 8 formula units, made neutral, in the lowest arrangement found, stress-free: what makes it neutral changes"], "method": "Plane-wave PAW DFT in VASP 6.6.1 (a patched build, r10), at 0 K and without spin, in a neutral periodic cell, Sr₈Zr₇InHO₂₄. It has a cutoff of 600 eV, mostly the GW potentials, a correction for Pulay stress, and 8 k-points, moved a quarter of a step off Γ. The learned potential PET-MAD relaxed all 4 distinct arrangements of the added and missing atoms. It then searched for distortions from 37 shaken starts, and PBEsol relaxed its lowest 3 minima and went on from the lowest. Each functional relaxed the atoms and the lattice itself, and went on downhill wherever a vibration at Γ was unstable, alone or with a strain, whose stiffness was taken from the learned potential. So only distortions with this cell's period were tried. Force constants are by central differences: along all 120 directions in PBEsol, and along the soft and polar ones (18 in r²SCAN+rVV10 and 22 in the LDA) in the others, with PBEsol's between the rest. Optical permittivities and Born charges are by perturbation theory, which VASP doesn't have for meta-GGAs. So each permittivity that is labelled r²SCAN+rVV10 has that functional's structure and forces, but PBEsol's optical part and Born charges on that structure. For fields of 1 MV/cm, the atoms are relaxed at fixed strain under the field's forces on their zero-field Born charges, with the symmetry that the field leaves. Gaps are on a finer mesh through Γ. A hybrid's is for the r²SCAN+rVV10 structure, as PBEsol's gap there plus the hybrid's change from it on a coarse mesh. The dielectric-dependent hybrid is PBE0 with its share of exact exchange set to 1 over PBEsol's mean optical permittivity there.", "definitions": "Permittivities are relative and at fixed strain, for one domain with classical ions at 0 K, and have no part from moving walls, hopping defects or carriers. a, b and c are the conventional axes of the ideal perovskite structure, as this cell deforms them. Where it shears them, values along a, b and c are along the three perpendicular directions that lie nearest to them. A mean is a third of the trace. A numerical range is for every force constant being 0.1 eV/Å² stiffer or softer, and a permittivity is given as over a value where a direction that carries a dipole is too flat to resolve. The permittivity between two fields is the change in electric displacement over the change in field, each applied to the relaxed cell. An axis's soft mode is the lowest transverse vibration that gives at least a tenth of the ions' permittivity along it, or else the one that gives most. Where several give about a tenth, a slight change in the forces can change which that is. A negative frequency is an imaginary one. A polar distortion is one that allows a polarisation which the ions on their ideal sites wouldn't, and may be only a dopant's off-centring. Shifts are from the nearest ideal sites, less the anions' mean shift. Their polarisation has no part from the electrons, and includes that of the atoms that move around a dopant or vacancy, which isn't ferroelectricity. Space groups hold within 0.012 Å, and coordinations are Hoppe's effective ones. A cell's framework is the bonds of the cations on Zr's sites, up to 1.3 times each one's mean length. The cell counts as its phase while it keeps most of the ideal framework's bonds, gains few others, and keeps roughly its shape, so it may be tilted, distorted, or rebuilt around a dopant.", "known_errors": ["Against measurements, where the first method is judged by marks that were set beforehand. In these checks alone, a cell with any polar distortion counts as having a 1/ε of 0, since none of the measured crystals is ferroelectric.", "1/ε of zirconates, hafnates, scandates and like perovskites at room temperature, in r²SCAN+rVV10, PBEsol and the LDA: 22 values are off by a mean 10%, 13% and 11%, or with signs −2.5%, −8% and −2.3% (mark 20%). That passes.", "1/ε between undoped oxides or their axes, in r²SCAN+rVV10, PBEsol and the LDA: 20 changes are off by 23%, 24% and 26% of their mean size (mark 50%); the sign is right in 20, 20 and 20 of 20 (mark 80%). That passes. Scored again afterwards, with each polar cell's own permittivity: 20 changes are off by 24%, 26% and 26% of their mean size; the sign is right in 20, 19 and 20 of 20.", "1/ε with doping or alloying, in rutile, perovskites and MgO, where Al in rutile has only a sign, in r²SCAN+rVV10, PBEsol and the LDA: 7 changes are off by 132%, 122% and 136% of their mean size (mark 50%); the sign is right in 8, 5 and 7 of 10 (mark 80%). That misses. Scored again afterwards, with each polar cell's own permittivity: 7 changes are off by 62%, 72% and 63% of their mean size; the sign is right in 8, 6 and 7 of 10.", "The permittivity in a field has no check against measurements for such oxides.", "Undoped oxides' soft modes at room temperature, in r²SCAN+rVV10, PBEsol and the LDA: 11 values are off by a mean 17%, 27% and 15%, or with signs −14%, −27% and −9% (mark 15%). That misses.", "Undoped oxides' lattice constants at room temperature, in r²SCAN+rVV10, PBEsol and the LDA: 12 values are off by a mean 0.2%, 0.3% and 1.2%, or with signs −0.2%, −0.3% and −1.2% (mark 0.5%). That passes.", "Undoped oxides' optical permittivity, which for the first method is PBEsol's on its structure, in r²SCAN+rVV10, PBEsol and the LDA: 7 values are off by a mean 15%, 16% and 15%, or with signs 15%, 16% and 15% (mark 10%). That misses.", "Undoped oxides' gaps, mostly optical ones, in HSE06, the dielectric-dependent hybrid, r²SCAN+rVV10, PBEsol and the LDA: 18 values are off by a mean 8%, 6%, 29%, 42% and 40%, or with signs −2.6%, 3.0%, −29%, −42% and −40% (mark 10%); 11 changes are off by 38%, 20%, 38%, 48% and 43% of their mean size (mark 50%); the sign is right in 10, 11, 10, 9 and 10 of 11 (mark 80%). That passes.", "A ferroelectric cell's permittivity is that of one frozen domain. So a dopant or strain that makes it more polar can lower it here, and yet raise it at room temperature, by bringing the Curie point nearer. No such permittivity has a check against measurements.", "A finer k-mesh moved a soft mode's force constant by up to 0.1 eV/Å² in rutile, anatase and SrTiO₃, which is about 3% of a permittivity of 100, and 30% of one of 1,000. Equivalent axes can differ by as much. Four cases were repeated whole on finer meshes, which moved their gaps by under 1%.", "In the first 63 repeats in Quantum ESPRESSO, with other potentials, PBEsol's 1/ε differed by a median 3%. Soft crystals differed more: KTaO₃'s permittivity was about 330 here and 2,500 there, and BaO's 109 and 75.", "A doped cell is one arrangement, and not an average over them. So the arrangement, and the cell's shape, can decide the sign of a change, and of a trend with the share.", "The learned potential slightly favours polar forms. Of the first 135 cells that were searched again from another seed, two ended lower, by 1 and 4 meV per formula unit. "], "doubts": ["Some of these results are doubtful; see the notes after them."], "static_permittivity_along_a_b_c": {"r²SCAN+rVV10": [35.4, 28.7, 27.2], "PBEsol": [40.0, 30.8, 28.8], "LDA": [34.8, 27.5, 25.8]}, "mean_static_permittivity": {"r²SCAN+rVV10": 30.4, "PBEsol": 33.2, "LDA": 29.4}, "principal_static_permittivities": {"r²SCAN+rVV10": [26.2, 29.5, 35.5], "PBEsol": [28.1, 31.3, 40.1], "LDA": [25.2, 27.9, 35.1]}, "optical_permittivity_along_a_b_c": {"PBEsol on the r²SCAN+rVV10 structure": [4.51, 4.58, 4.58], "PBEsol": [4.52, 4.58, 4.59], "LDA": [4.51, 4.58, 4.58]}, "along a (the most polarisable axis in PBEsol)": {"static_permittivity's_numerical_range": {"r²SCAN+rVV10": [34.2, 36.7], "PBEsol": [38.4, 41.8], "LDA": [33.5, 36.4]}, "permittivity_between_fields_of_±1_MV_per_cm": {"r²SCAN+rVV10": 35.3, "PBEsol": 39.9, "LDA": 34.9}, "polarisation_gained_in_each_field_uC_per_cm2": {"r²SCAN+rVV10": [3.04, 3.04], "PBEsol": [3.44, 3.45], "LDA": [3.03, 2.98]}, "energy_stored_in_each_field_J_per_cm3": {"r²SCAN+rVV10": [1.52, 1.51], "PBEsol": [1.72, 1.72], "LDA": [1.51, 1.49]}}, "soft_mode_along_a_b_c_per_cm": {"r²SCAN+rVV10": [117, 216, 216], "PBEsol": [112, 208, 208], "LDA": [119, 218, 216]}, "its_share_of_the_ions'_permittivity": {"r²SCAN+rVV10": [0.14, 0.24, 0.11], "PBEsol": [0.19, 0.18, 0.12], "LDA": [0.14, 0.16, 0.21]}, "the_cell's_lowest_and_highest_optical_vibration_per_cm": {"PBEsol": [68, 3238]}, "gap_eV": {"r²SCAN+rVV10": 4.07, "PBEsol": 3.56, "LDA": 3.57, "HSE06": 5.11, "dielectric-dependent hybrid": 5.58}, "dielectric-dependent_hybrid's_share_of_exact_exchange": 0.219, "space_group": {"r²SCAN+rVV10": "P1, with a polar distortion", "PBEsol": "P1, with a polar distortion", "LDA": "P1, with a polar distortion"}, "a_b_c_A": {"r²SCAN+rVV10": [4.125, 4.111, 4.096], "PBEsol": [4.114, 4.103, 4.086], "LDA": [4.076, 4.068, 4.051]}, "angles_deg": {"r²SCAN+rVV10": [89.3, 90.2, 90.1], "PBEsol": [89.2, 90.3, 90.1], "LDA": [89.1, 90.3, 90.1]}, "volume_per_formula_unit_A3": {"r²SCAN+rVV10": 69.44, "PBEsol": 68.95, "LDA": 67.16}, "mean_polar_shift_of_Zr_along_a_b_c_A": {"r²SCAN+rVV10": [0.022, 0.005, 0.008], "PBEsol": [0.021, 0.005, 0.01], "LDA": [0.018, 0.005, 0.01]}, "polarisation_of_the_ions'_shifts_by_formal_charges_uC_per_cm2": {"r²SCAN+rVV10": 2.0, "PBEsol": 2.1, "LDA": 2.2}, "mean_angle_at_the_anions_that_join_octahedra_deg": {"r²SCAN+rVV10": 154.7, "PBEsol": 154.0, "LDA": 153.2}, "what_explains_them_in_r²SCAN+rVV10": {"by_element": {"Sr": {"mean_bond_A": 2.66, "shortest_bond_A": 2.453, "coordination": 7.6, "largest_shift_A": 0.3, "mean_PBEsol_born_charge_along_a_b_c_e": [2.47, 2.5, 2.51]}, "Zr": {"mean_bond_A": 2.098, "shortest_bond_A": 1.965, "coordination": 6.0, "largest_shift_A": 0.14, "mean_PBEsol_born_charge_along_a_b_c_e": [5.73, 5.84, 5.81]}, "In": {"mean_bond_A": 2.146, "shortest_bond_A": 2.081, "coordination": 5.9, "largest_shift_A": 0.14, "mean_PBEsol_born_charge_along_a_b_c_e": [3.43, 3.78, 3.73]}, "O": {"largest_shift_A": 0.61, "mean_PBEsol_born_charge_along_a_b_c_e": [-2.67, -2.71, -2.72]}, "H": {"mean_bond_A": 0.977, "shortest_bond_A": 0.977, "coordination": 1.0, "largest_shift_A": 0.54, "mean_PBEsol_born_charge_along_a_b_c_e": [0.77, 0.31, 0.74]}}, "framework's_bonds": {"ideal": 48, "lost": 0, "new": 0}, "valence_edge": {"over_the_mean_potential_at_the_oxygen_cores_eV": 121.82, "elements'_shares": {"O": 0.88, "In": 0.09}}, "conduction_edge": {"over_the_mean_potential_at_the_oxygen_cores_eV": 125.89, "elements'_shares": {"Zr": 0.87, "Sr": 0.07, "O": 0.06}}}, "changes": {"from": "perovskite SrZrO₃, stress-free", "1000 over the mean static permittivity": {"r²SCAN+rVV10": 3.8, "PBEsol": 3.3, "LDA": 3.5, "methods_agree_on_the_sign": "yes"}, "the permittivity between fields of ±1 MV/cm along the most polarisable axis": {"r²SCAN+rVV10": -0.6, "PBEsol": 0.5, "LDA": -0.2, "methods_agree_on_the_sign": "too close to tell"}, "the gap, in eV": {"r²SCAN+rVV10": -0.23, "PBEsol": -0.2, "LDA": -0.23, "HSE06": -0.24, "dielectric-dependent hybrid": -0.19, "methods_agree_on_the_sign": "yes"}}, "r²SCAN+rVV10_structure": {"cell_A": [[8.25, -0.006, -0.015], [-0.006, 8.221, 0.05], [-0.015, 0.05, 8.191]], "fractional_positions": {"Sr": "0.0035 0.0200 0.0156; 0.0060 0.0094 0.5208; 0.0018 0.5129 0.0207; 0.0035 0.5293 0.5067; 0.4975 0.9797 0.9894; 0.5003 0.9777 0.4702; 0.4959 0.4898 0.9742; 0.4966 0.4847 0.4870", "Zr": "0.2520 0.2505 0.2530; 0.2508 0.7495 0.2478; 0.2503 0.7528 0.7498; 0.7486 0.2504 0.2527; 0.7663 0.2553 0.7479; 0.7507 0.7493 0.2473; 0.7507 0.7528 0.7493", "In": "0.2343 0.2553 0.7521", "O": "0.2052 0.2875 0.0064; 0.9992 0.2056 0.2835; 0.2882 0.9997 0.2145; 0.3080 0.2146 0.5004; 0.9933 0.2860 0.6827; 0.2039 0.9976 0.7867; 0.2911 0.7160 0.0006; 0.0007 0.7749 0.2040; 0.2141 0.5007 0.2880; 0.2137 0.7866 0.4978; 0.9992 0.7026 0.7760; 0.2942 0.5068 0.7162; 0.7900 0.2850 0.9976; 0.5011 0.2950 0.2126; 0.7119 0.0003 0.2138; 0.6947 0.2167 0.5020; 0.5018 0.2161 0.7884; 0.7950 0.0030 0.7833; 0.7095 0.7159 0.9989; 0.5011 0.7228 0.2922; 0.7895 0.4998 0.2847; 0.7892 0.7862 0.4982; 0.5014 0.8023 0.7228; 0.7061 0.5014 0.7165", "H": "0.4897 0.2073 0.6702"}}, "notes_on_the_results": {"doubts": ["In r²SCAN+rVV10 and PBEsol the cell is polar, so its permittivity may be a frozen ferroelectric's, and far from that at room temperature."]}, "run_times": ["a search with the learned potential PET-MAD (41 atoms): 178 s on 16 vCPUs (Intel Xeon).", "PBEsol relaxation in VASP, 4 runs (41 atoms): 270 to 693 s each on 32 vCPUs (AMD EPYC, Intel Xeon).", "PBEsol forces on displaced atoms in VASP, 15 runs (41 atoms): 1,457 to 2,380 s each on 32 vCPUs (AMD EPYC, Intel Xeon).", "r²SCAN+rVV10 relaxation in VASP, 2 runs (41 atoms): 1,328 to 1,344 s each on 32 vCPUs (AMD EPYC, Intel Xeon).", "PBEsol permittivity and Born charges by perturbation theory in VASP, 2 runs (41 atoms): 1,798 to 3,917 s each on 32 vCPUs (AMD EPYC).", "r²SCAN+rVV10 forces on displaced atoms in VASP, 7 runs (41 atoms): 670 to 1,550 s each on 32 vCPUs (AMD EPYC, Intel Xeon).", "r²SCAN+rVV10 relaxation under constant forces in VASP, 2 runs (41 atoms): 938 to 1,251 s each on 32 vCPUs (AMD EPYC).", "r²SCAN+rVV10 levels on a fine mesh in VASP (41 atoms): 587 s on 32 vCPUs (Intel Xeon).", "PBEsol relaxation under constant forces in VASP, 2 runs (41 atoms): 321 to 395 s each on 32 vCPUs (Intel Xeon).", "PBEsol levels on a fine mesh in VASP, 2 runs (41 atoms): 533 to 680 s each on 32 vCPUs (AMD EPYC).", "LDA relaxation in VASP (41 atoms): 646 s on 32 vCPUs (AMD EPYC).", "LDA forces on displaced atoms in VASP, 5 runs (41 atoms): 368 to 1,205 s each on 32 vCPUs (AMD EPYC).", "LDA permittivity and Born charges by perturbation theory in VASP (41 atoms): 3,806 s on 32 vCPUs (AMD EPYC).", "LDA relaxation under constant forces in VASP, 2 runs (41 atoms): 327 to 458 s each on 32 vCPUs (AMD EPYC).", "LDA levels on a fine mesh in VASP (41 atoms): 618 s on 32 vCPUs (AMD EPYC).", "HSE06 single point in VASP (41 atoms): 1,179 s on 32 vCPUs (AMD EPYC).", "dielectric-dependent hybrid single point in VASP (41 atoms): 856 s on 32 vCPUs (AMD EPYC)."]}